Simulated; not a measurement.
{"material": "Au(001) on OsB₂(110) (ruthenium diboride structure)", "family": "metal films on borides", "design": {"metal": "Au(001)", "substrate": "OsB2(110)"}, "interface": "Au(001) on OsB₂(110) (ruthenium diboride structure)", "metal_structure": "fcc", "model": "A clean film on a clean face, at 0 K. It is strained to a common cell with at least six of its atoms to a layer, and never to a smaller one or a multiple of that, even where the two lattices match, so it usually meets the face at many different sites. The work of adhesion is the work to part them, or twice the metal's surface energy if that is less. The contact angle follows from it by the Young–Dupré equation.", "method": "r²SCAN+rVV10 with PAW at 450 eV, in the DFT code. The learned potential PET-MAD searched for the face's reconstruction and the film's placing, and DFT relaxed the lowest that it found, with the ceramic's lower half held and the film's outer layers rigid. There is no dipole correction. Each material's crystal and surface energy, and an insulator's band edges, were calculated once beforehand, and aren't among this design's timed runs.", "check_against_measurements": {"summary": "The work of adhesion was compared with published wetting, mostly read at second hand (Samsonov 1973, Passerone 2006 and 2007, and others). Nearly all is of liquid drops, whose works were divided by 0.78, the median ratio of the liquids' measured tensions to the calculated surface energies. On 18 pairs, changes were 1.21 J/m² off, against 1.36 for predicting none. All 18 were calculated to wet fully, though 13 were measured at over 90°, perhaps on oxidised faces. Each value is then twice the metal's surface energy, whatever the substrate. With one disputed pair, Cu on TiB₂, the method is no better than predicting no change. The height is unchecked. Those pairs are all on TiB₂, ZrB₂ and HfB₂, so the other borides are unchecked, as are films of Sb, Bi and compounds.", "properties": {"work of adhesion": {"bar": "missed, with an error in a change of 1.21 J/m² where at most 0.45 was allowed, and 55% of signs right where 80% were needed", "least_change_taken_as_resolved": "1.3 J/m²"}}}, "work_of_adhesion_J_per_m2": 2.78, "work_to_part_J_per_m2": 2.78, "work_to_part_before_sides_relax_J_per_m2": 2.92, "work_to_part_by_PET_MAD_J_per_m2": 2.03, "given_back_as_sides_relax_J_per_m2": {"film": 0.07, "ceramic": 0.08}, "contact_angle_degrees": 4, "metal_surface_energy_J_per_m2": 1.39, "ceramic_surface_energy_mean_of_both_faces_J_per_m2": 2.48, "first_layer_above_highest_ceramic_atom_angstrom": 1.98, "first_layer_to_nearest_ceramic_atom": {"Au–B": {"least_angstrom": 2.15, "mean_angstrom": 2.3, "film_atoms": 8, "film_atoms_near_the_least": 6, "near_means_within_angstrom": 0.35}, "Au–Os": {"least_angstrom": 2.77, "mean_angstrom": 2.93, "film_atoms": 8, "film_atoms_near_the_least": 8, "near_means_within_angstrom": 0.35}}, "in_the_top_angstrom_of_a_cell_of_the_bare_face": "4 B and 2 Os", "area_angstrom2": 67.0, "film_principal_strains": [0.0532, -0.0541], "angle_as_laid_between_film_shortest_in_plane_bond_and_face_shortest_repeat_degrees": 0.0, "k_mesh": [5, 2, 1], "crystals": ["OsB₂ is indexed in Pmmn, with a = 2.871 Å, b = 4.674 Å, c = 4.071 Å, as DFT relaxed it. It started from the Crystallography Open Database's entry 1510804, which PET-MAD relaxed first."], "structure_relaxed_by_PET_MAD": {"cell_angstrom": [[-5.485, 0.0, 0.0], [0.0, -12.214, 0.0], [0.0, 0.0, 27.556]], "elements": ["B", "B", "B", "B", "B", "B", "Os", "Os", "Os", "Os", "Os", "Os", "B", "B", "B", "B", "B", "B", "B", "B", "B", "B", "B", "B", "Os", "Os", "Os", "Os", "Os", "Os", "B", "B", "B", "B", "B", "B", "B", "B", "B", "B", "B", "B", "Os", "Os", "Os", "Os", "Os", "Os", "B", "B", "B", "B", "B", "B", "B", "B", "B", "B", "B", "B", "Os", "Os", "Os", "Os", "Os", "Os", "B", "B", "B", "B", "B", "B", "Au", "Au", "Au", "Au", "Au", "Au", "Au", "Au", "Au", "Au", "Au", "Au", "Au", "Au", "Au", "Au", "Au", "Au", "Au", "Au", "Au", "Au", "Au", "Au", "Au", "Au", "Au", "Au", "Au", "Au", "Au", "Au"], "positions_angstrom": [[-1.711, -6.668, 5.5], [-1.711, -2.596, 5.5], [-1.711, -10.739, 5.5], [-4.453, -5.548, 5.5], [-4.453, -1.476, 5.5], [-4.453, -9.619, 5.5], [-2.544, -4.695, 5.966], [-2.544, -0.624, 5.966], [-2.544, -8.766, 5.966], [-5.286, -7.52, 5.967], [-5.286, -3.449, 5.967], [-5.286, -11.592, 5.967], [-0.574, -5.528, 6.246], [-0.574, -1.456, 6.246], [-0.574, -9.599, 6.246], [-3.316, -6.688, 6.247], [-3.316, -2.616, 6.247], [-3.316, -10.759, 6.247], [-0.205, -6.666, 7.864], [-0.205, -2.594, 7.864], [-0.205, -10.737, 7.864], [-2.948, -5.548, 7.864], [-2.948, -1.477, 7.864], [-2.948, -9.62, 7.864], [-0.978, -4.693, 8.377], [-0.978, -0.621, 8.377], [-0.978, -8.764, 8.377], [-3.72, -7.521, 8.376], [-3.72, -3.449, 8.376], [-3.72, -11.592, 8.376], [-4.494, -5.542, 8.829], [-4.494, -1.471, 8.829], [-4.494, -9.614, 8.829], [-1.752, -6.672, 8.829], [-1.752, -2.6, 8.829], [-1.752, -10.743, 8.829], [-4.167, -6.668, 10.332], [-4.165, -2.594, 10.331], [-4.162, -10.738, 10.334], [-1.422, -5.546, 10.332], [-1.424, -1.473, 10.333], [-1.42, -9.617, 10.335], [-4.949, -4.706, 10.803], [-4.946, -0.631, 10.811], [-4.944, -8.776, 10.811], [-2.207, -7.513, 10.811], [-2.211, -3.438, 10.802], [-2.205, -11.582, 10.811], [-2.975, -5.545, 11.277], [-2.978, -1.472, 11.294], [-2.972, -9.612, 11.298], [-0.236, -6.67, 11.295], [-0.235, -2.597, 11.28], [-0.231, -10.744, 11.3], [-2.605, -6.656, 12.829], [-2.616, -2.598, 12.848], [-2.616, -10.739, 12.829], [-5.356, -5.546, 12.845], [-5.348, -1.486, 12.826], [-5.357, -9.618, 12.828], [-3.382, -4.672, 13.183], [-3.386, -0.611, 13.214], [-3.387, -8.754, 13.23], [-0.644, -7.534, 13.214], [-0.644, -3.473, 13.182], [-0.648, -11.606, 13.229], [-1.464, -5.534, 13.719], [-1.452, -1.489, 13.682], [-1.458, -9.61, 13.688], [-4.197, -6.656, 13.684], [-4.211, -2.609, 13.728], [-4.202, -10.748, 13.687], [-4.57, -15.932, 15.62], [-4.339, -13.093, 15.858], [-3.991, -10.197, 15.772], [-4.358, -19.499, 15.727], [-7.312, -16.652, 15.615], [-7.092, -13.078, 15.728], [-6.734, -10.168, 15.77], [-7.09, -19.492, 15.86], [-5.684, -17.719, 17.786], [-5.705, -14.734, 17.885], [-5.651, -11.704, 17.94], [-5.645, -8.643, 17.962], [-2.975, -17.842, 17.88], [-2.928, -14.861, 17.781], [-2.896, -11.718, 17.962], [-2.916, -8.657, 17.943], [-4.291, -16.286, 20.006], [-4.291, -13.232, 20.006], [-4.291, -10.179, 20.006], [-4.291, -19.339, 20.006], [-7.033, -16.286, 20.006], [-7.033, -13.232, 20.006], [-7.033, -10.179, 20.006], [-7.033, -19.339, 20.006], [-5.662, -17.813, 22.056], [-5.662, -14.759, 22.056], [-5.662, -11.706, 22.056], [-5.662, -8.652, 22.056], [-2.919, -17.813, 22.056], [-2.919, -14.759, 22.056], [-2.919, -11.706, 22.056], [-2.919, -8.652, 22.056]]}, "structure_relaxed_by_DFT": {"cell_angstrom": [[-5.485, 0.0, 0.0], [0.0, -12.214, 0.0], [0.0, 0.0, 27.556]], "elements": ["B", "B", "B", "B", "B", "B", "Os", "Os", "Os", "Os", "Os", "Os", "B", "B", "B", "B", "B", "B", "B", "B", "B", "B", "B", "B", "Os", "Os", "Os", "Os", "Os", "Os", "B", "B", "B", "B", "B", "B", "B", "B", "B", "B", "B", "B", "Os", "Os", "Os", "Os", "Os", "Os", "B", "B", "B", "B", "B", "B", "B", "B", "B", "B", "B", "B", "Os", "Os", "Os", "Os", "Os", "Os", "B", "B", "B", "B", "B", "B", "Au", "Au", "Au", "Au", "Au", "Au", "Au", "Au", "Au", "Au", "Au", "Au", "Au", "Au", "Au", "Au", "Au", "Au", "Au", "Au", "Au", "Au", "Au", "Au", "Au", "Au", "Au", "Au", "Au", "Au", "Au", "Au"], "positions_angstrom": [[-1.711, -6.668, 5.5], [-1.711, -2.596, 5.5], [-1.711, -10.739, 5.5], [-4.453, -5.548, 5.5], [-4.453, -1.476, 5.5], [-4.453, -9.619, 5.5], [-2.544, -4.695, 5.966], [-2.544, -0.624, 5.966], [-2.544, -8.766, 5.966], [-5.286, -7.52, 5.967], [-5.286, -3.449, 5.967], [-5.286, -11.592, 5.967], [-0.574, -5.528, 6.246], [-0.574, -1.456, 6.246], [-0.574, -9.599, 6.246], [-3.316, -6.688, 6.247], [-3.316, -2.616, 6.247], [-3.316, -10.759, 6.247], [-0.205, -6.666, 7.864], [-0.205, -2.594, 7.864], [-0.205, -10.737, 7.864], [-2.948, -5.548, 7.864], [-2.948, -1.477, 7.864], [-2.948, -9.62, 7.864], [-0.978, -4.693, 8.377], [-0.978, -0.621, 8.377], [-0.978, -8.764, 8.377], [-3.72, -7.521, 8.376], [-3.72, -3.449, 8.376], [-3.72, -11.592, 8.376], [-4.494, -5.542, 8.829], [-4.494, -1.471, 8.829], [-4.494, -9.614, 8.829], [-1.752, -6.672, 8.829], [-1.752, -2.6, 8.829], [-1.752, -10.743, 8.829], [-4.181, -6.661, 10.314], [-4.179, -2.59, 10.314], [-4.184, -10.732, 10.317], [-1.436, -5.551, 10.314], [-1.439, -1.48, 10.314], [-1.441, -9.622, 10.317], [-4.961, -4.695, 10.795], [-4.962, -0.623, 10.787], [-4.965, -8.763, 10.795], [-2.219, -7.516, 10.789], [-2.218, -3.444, 10.796], [-2.222, -11.59, 10.796], [-2.981, -5.548, 11.274], [-2.986, -1.478, 11.28], [-2.986, -9.612, 11.28], [-0.242, -6.662, 11.282], [-0.238, -2.592, 11.274], [-0.243, -10.741, 11.28], [-2.652, -6.66, 12.819], [-2.654, -2.594, 12.85], [-2.661, -10.741, 12.816], [-5.396, -5.542, 12.85], [-5.394, -1.477, 12.818], [-5.404, -9.61, 12.818], [-3.42, -4.674, 13.171], [-3.429, -0.603, 13.17], [-3.43, -8.746, 13.19], [-0.687, -7.534, 13.174], [-0.678, -3.462, 13.172], [-0.688, -11.604, 13.192], [-1.495, -5.56, 13.747], [-1.477, -1.488, 13.684], [-1.493, -9.615, 13.692], [-4.22, -6.648, 13.685], [-4.238, -2.575, 13.747], [-4.235, -10.735, 13.69], [-4.606, -16.016, 15.608], [-4.296, -13.133, 15.787], [-4.041, -10.187, 15.766], [-4.312, -19.455, 15.746], [-7.349, -16.554, 15.608], [-7.05, -13.12, 15.748], [-6.784, -10.174, 15.765], [-7.043, -19.442, 15.792], [-5.691, -17.719, 17.743], [-5.717, -14.73, 17.808], [-5.622, -11.714, 17.852], [-5.622, -8.656, 17.896], [-2.975, -17.846, 17.808], [-2.949, -14.858, 17.746], [-2.879, -11.708, 17.896], [-2.881, -8.65, 17.852], [-4.28, -16.289, 19.889], [-4.28, -13.235, 19.889], [-4.28, -10.182, 19.889], [-4.28, -19.342, 19.889], [-7.022, -16.289, 19.889], [-7.022, -13.235, 19.889], [-7.022, -10.182, 19.889], [-7.022, -19.342, 19.889], [-5.651, -17.816, 21.939], [-5.651, -14.762, 21.939], [-5.651, -11.708, 21.939], [-5.651, -8.655, 21.939], [-2.908, -17.816, 21.939], [-2.908, -14.762, 21.939], [-2.908, -11.708, 21.939], [-2.908, -8.655, 21.939]]}, "run_times": ["search of a film's placings with PET-MAD (104 atoms): 104 s on 16 vCPUs (AMD EPYC).", "r²SCAN+rVV10 relaxation of a slab, 5 runs (32 to 104 atoms): 47 to 140 s each on 16 vCPUs (AMD EPYC, Intel Xeon)."]}